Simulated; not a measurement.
{"formula": "C13H11FeN2O9", "space_group": "P-1", "property": "Bader charges", "method": {"name": "r²SCAN+rVV10, with Bader's analysis of the density", "program": "our DFT code", "known_error": "In our tests on over 100 crystals, our DFT code's and VASP's mean charges of an element differed by 0.01 e in the median, and by about 0.3 e at most, in perchlorates, where our DFT code's match a calculation with all the electrons."}, "notes": ["Sites are numbered by element in the order of the structure's list, and are given only where an element's atoms differ by 0.05 e or more.", "A Bader charge is not an oxidation state: in a salt it's usually smaller, and in an alloy it also counts how the atoms share the space.", "Our own script averages the atoms' charges, and gives any maximum of the density on a bond between two like atoms of a non-metal or metalloid to those atoms.", "The remaining notes are on the crystal's structure and ground state.", "Without a U, the gap in r²SCAN+rVV10 of a compound with moments on an open d shell can be several times too narrow.", "r²SCAN+rVV10 can choose the wrong magnetic order, or give one to a crystal that really has none."], "caution": "The crystal's structure or ground state is in some doubt; see the notes after the results.", "structure": {"cell": {"a": 6.525, "b": 7.655, "c": 15.095, "alpha": 101.66, "beta": 95.67, "gamma": 105.09}, "sites": [["N", "2i", -0.0129, 0.4408, 0.1441], ["N", "2i", 0.1895, 0.8355, 0.4639], ["H", "2i", 0.0407, 0.8996, 0.081], ["H", "2i", 0.0318, 0.0639, 0.771], ["H", "2i", 0.1086, 0.2422, 0.28], ["H", "2i", 0.1994, 0.1114, 0.4874], ["H", "2i", 0.2637, 0.2314, 0.8136], ["H", "2i", 0.2418, 0.1658, 0.2079], ["H", "2i", 0.2981, 0.3594, 0.987], ["H", "2i", 0.3562, 0.931, 1.0019], ["H", "2i", 0.4018, 0.1874, 0.6475], ["H", "2i", 0.3954, 0.6134, 0.601], ["H", "2i", 0.503, 0.9331, 0.7057], ["Fe", "2i", 0.0062, 0.6216, 0.2697], ["C", "2i", 0.0318, 0.8018, 0.017], ["C", "2i", 0.1567, 0.3413, 0.0201], ["C", "2i", 0.1577, 0.4624, 0.102], ["C", "2i", 0.1938, 0.6946, 0.8898], ["C", "2i", 0.1837, 0.4991, 0.4319], ["C", "2i", 0.2103, 0.8205, 0.9723], ["C", "2i", 0.2436, 0.6929, 0.4919], ["C", "2i", 0.2471, 0.0094, 0.5183], ["C", "2i", 0.3612, 0.6902, 0.8281], ["C", "2i", 0.3567, 0.7289, 0.5796], ["C", "2i", 0.3589, 0.047, 0.6054], ["C", "2i", 0.3392, 0.6279, 0.1538], ["C", "2i", 0.4147, 0.9053, 0.6374], ["O", "2i", 0.0708, 0.815, 0.3842], ["O", "2i", 0.1154, 0.1982, 0.7787], ["O", "2i", 0.1041, 0.1362, 0.2308], ["O", "2i", 0.1128, 0.4719, 0.3459], ["O", "2i", 0.2092, 0.3751, 0.4683], ["O", "2i", 0.2997, 0.5581, 0.755], ["O", "2i", 0.2997, 0.7151, 0.2287], ["O", "2i", 0.4614, 0.1915, 0.1501], ["O", "2i", 0.4915, 0.3305, 0.878]], "relaxed_in": "r²SCAN+rVV10", "starting_structure": "a measured one from the Crystallography Open Database"}, "values": {"mean_charges_e": {"N": -1.06, "H": 0.33, "Fe": 1.91, "C": 0.56, "O": -1.19}, "charges_of_unlike_sites_e": {"N1": -1.39, "N2": -0.73, "H1": 0.11, "H2": 0.67, "H3": 0.63, "H4": 0.2, "H5": 0.66, "H6": 0.64, "H7": 0.15, "H8": 0.12, "H9": 0.13, "H10": 0.14, "H11": 0.12, "C1": -0.02, "C2": 0.0, "C3": 0.54, "C4": 0.55, "C5": 1.78, "C6": 0.01, "C7": 0.42, "C8": 0.41, "C9": 1.76, "C10": 0.04, "C11": 0.03, "C12": 1.76, "C13": 0.01, "O1": -0.67, "O2": -1.29, "O3": -1.27, "O4": -1.25, "O5": -1.23, "O6": -1.22, "O7": -1.22, "O8": -1.25, "O9": -1.25}, "mean_basin_volumes_Å3": {"N": 10.3, "H": 4.2, "Fe": 8.1, "C": 8.9, "O": 17.1}}, "ground_state": {"method": "r²SCAN+rVV10", "program": "our DFT code", "energy_above_hull_meV_per_atom": 226, "magnetic_order": "antiferromagnetic", "kind_of_order_is_decided_in_this_method": false}, "notes_on_the_results": {"notes": ["The remaining notes are on the crystal's structure and ground state.", "The magnetic order is undecided, since the lowest states are too close to rank with confidence.", "The gap depends on the order: in r²SCAN+rVV10 and on the same k-points, another state, with a net moment of 5.0 μB per formula unit, has a gap that is 0.06 eV narrower."]}, "run_times": {"this_property": ["Our DFT code, r²SCAN+rVV10 single point with Bader charges (72 atoms, 72 k-points, spin-polarised): 8.3 min on 16 vCPUs (Intel Xeon)."]}}